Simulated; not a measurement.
{"formula": "CoS2", "space_group": "Pa-3", "property": "pair of antisites", "of": {"defect": "Co and S on each other's sites", "charge": 0}, "method": {"name": "r²SCAN supercell, relaxed in a fixed cell", "program": "dft", "known_error": "It wasn't checked against measurement; in our tests larger cells changed it by up to 0.52 eV, and may change it by more where the two atoms aren't neighbours or leave their sites."}, "notes": ["Two nearby atoms of unlike elements, from among Co and S, were exchanged in a ferromagnetic supercell of 48 atoms that repeats every 9.6 Å, and all atoms were relaxed in the fixed cell.", "The remaining notes are on the crystal's structure and ground state.", "Without a U, r²SCAN can turn an insulating sulfide or selenide with moments into a metal, as r²SCAN did GaV₄S₈ in our tests, though most such metals had no gap in HSE06 either.", "r²SCAN can give a metal moments that are too large, or that the real one lacks, and can choose the wrong order."], "caution": "The crystal's structure or ground state is in some doubt; see the notes after the results.", "values": {"energy_to_exchange_two_nearby_atoms_eV": 6.75}, "structure": {"cell": {"a": 5.528}, "sites": [["Co", "4a", 0, 0, 0], ["S", "8c", 0.3904, 0.3904, 0.3904]], "relaxed_in": "r²SCAN", "starting_structure": "a measured one from the Crystallography Open Database"}, "ground_state": {"method": "r²SCAN", "program": "dft", "energy_above_hull_meV_per_atom": 0, "magnetic_order": "ferromagnetic"}, "notes_on_the_results": {"notes": ["The cheapest pair that stays exchanged is Co–S (3.48 Å), whose exchange takes 6.75 eV.", "The mean distance to the atoms that were nearest to each site goes from 2.32 to 2.55 Å with S on Co's site (6 S, which end at 2.02 to 2.91 Å) and from 2.27 to 2.48 Å with Co on S's site (3 Co and 1 S). Those atoms are each site's nearest before the swap, and needn't be so afterwards. The distances that shorten by 0.4 Å or more, to under 3.6 Å, are 3 Co–S from 3.17 to 2.44 Å, 1 Co–Co from 3.74 to 2.81 Å and 2 Co–S from 3.91 to 3.48 Å. One Co atom moves by 0.9 Å.", "The exchanged atoms' moments: Co −1.8 μB, against +1.0 on its own site. Each is counted in a sphere whose size follows the atom's shortest bond, so part of a change can come from that. It changes the crystal's net moment by −1.99 μB.", "A learned potential (PET-OMat) gave DFT its first guesses, and found no other low minimum by pushing the atoms around this pair, leaving aside any in which it goes back. Also relaxed: Co–S (3.74 Å), 0.24 eV higher. That comparison is only on the relaxation's coarser k-points. Co–S (2.32 Å) doesn't count, since on relaxing one of the two atoms goes back to its own site. But the exchange of Co–S (2.32 Å) then leaves another defect, with an atom of Co 2.1 Å from the nearest Co site. That takes only about 3.9 eV, on the relaxation's k-points and with no further check, so the crystal may disorder more easily than its swap suggests. The relaxation kept any symmetry that the pair has, which may be all that stops its atoms from going back.", "The remaining notes are on the crystal's structure and ground state.", "The Co ions lie on a symmetry axis and, by a rough count from the net moment, may have their d level partly filled, and no run started from a Jahn–Teller distortion that alternates from ion to ion. So r²SCAN could have missed a gap that needs such a distortion, or an order of the orbitals or charges."]}, "run_times": {"this_property": ["The learned potential PET-OMat, relaxations of a supercell with an antisite pair, 2 runs (48 atoms): 22 s (1 defect position) and 37 s (2 defect positions) on 16 vCPUs (AMD EPYC).", "r²SCAN relaxation in a fixed cell, 5 runs (48 atoms, 3×3×3 k-mesh, spin-polarised): from 64 s (6 steps) to 8.0 min (22 steps) on 16 vCPUs (Intel Xeon), summing to 22 min.", "r²SCAN single point, 6 runs (spin-polarised): from 14 s (12 atoms, 864 k-points) to 17 min (48 atoms, 6×6×6 k-mesh) on 16 vCPUs, summing to 26 min.", "r²SCAN single point (12 atoms, 108 k-points, spin-polarised): 11 s on 4 vCPUs (Intel Xeon).", "Together these used 13 vCPU-hours.", "Its runs, timed or not, include those on the perfect crystal."]}}